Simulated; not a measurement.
{"formula": "Cs3PmSb2O6", "space_group": "P-3m1", "property": "Bader charges", "method": {"name": "r²SCAN, with Bader's analysis of the density", "program": "our DFT code", "known_error": "In our tests on ten compounds of lanthanides with 4f in the core, our DFT code's charge on the lanthanide was 0.03 to 0.08 e higher than VASP's, and no other element's differed by more."}, "notes": ["A Bader charge is not an oxidation state: in a salt it's usually smaller, and in an alloy it also counts how the atoms share the space.", "Our own script averages the atoms' charges, and gives any maximum of the density on a bond between two like atoms of a non-metal or metalloid to those atoms.", "The values leave out spin–orbit coupling.", "The remaining notes are on the crystal's structure and ground state.", "Pm is calculated as trivalent, with its 4f electrons held in the core, so their moment and levels are left out. Its PAW file is pslibrary's, regenerated with an added f projector that was set by agreement with VASP.", "The gap in r²SCAN is usually too narrow, but the 4f levels that are left out, above all Pr's and Tb's, can really lie inside a wide gap, and make the real one narrower still.", "The ground state's values with spin–orbit coupling are our DFT code's without it, plus the changes that VASP finds in r²SCAN, since our DFT code can't add it with our PAW files that hold 4f electrons in the core."], "values": {"mean_charges_e": {"Cs": 0.82, "Pm": 2.26, "Sb": 1.7, "O": -1.35}, "mean_basin_volumes_Å3": {"Cs": 34.5, "Pm": 16.3, "Sb": 28.4, "O": 16.5}}, "structure": {"cell": {"a": 6.336, "c": 7.925}, "sites": [["Cs", "1a", 0, 0, 0], ["Cs", "2d", "1/3", "2/3", 0.329], ["Pm", "1b", 0, 0, 0.5], ["Sb", "2d", "1/3", "2/3", 0.7857], ["O", "6i", 0.1764, 0.8236, 0.6724]], "relaxed_in": "r²SCAN", "starting_structure": "a calculated one from the Alexandria database"}, "ground_state": {"method": "r²SCAN", "program": "our DFT code", "energy_above_hull_meV_per_atom": 0, "magnetic_order_without_4f_moments": "none"}, "run_times": {"this_property": ["Our DFT code, r²SCAN single point with Bader charges (12 atoms, 144 k-points): 22 s on 4 vCPUs (Intel Xeon)."]}}